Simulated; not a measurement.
{"kind": "the pinning of a ferroelectric domain wall by a point defect", "material": "GaN", "phase": "wurtzite (P6₃mc), whose non-polar parent has flat hexagonal layers. That phase is assumed, and needn't be the stable one, nor switch in practice", "condition": "on its own relaxed lattice", "wall": "180° wall on (10-10), the zigzag inversion boundary IDB*", "defect": "Mg in place of Ga paired with Hf in place of Ga, neutral", "site": "at (0.333, 0.667, 0) and (−0.333, 0.333, −0.5) of the non-polar parent's cell", "method": "Plane-wave PAW DFT at 0 K, with no applied field and no zero-point energy, in our DFT code, whose builds are named with the runs below. The main method is r²SCAN+rVV10, on whose forces the structures were relaxed. The periodic cell has 216 sites and two walls, and is 25 Å long. Its vectors are held at the clean cell's, midway through a step. The defect repeats every 9.5 Å along the wall, one to 99 Å², and every energy is for that area. One wall was put at 4 places, 2.8 Å apart. At each, the defect began on its own site, wherever the switching had carried that, and its diffusion wasn't searched. Deep in a domain the defect lies 8.3 Å or more from either wall. Each time DFT relaxed it, the learned potential PET-MAD then relaxed 11 shaken copies, and DFT tried the lowest other forms that it found, and those from the wall's other places, if any. A wall's stated distance leaves out any slide or lean of under a fifth of a step. At its lowest place, the host's moves and any empty site count from a clean cell whose wall lies only about there, which can shift them by 0.1 Å or more. A climbing elastic band joins each place to the next. It began on the clean wall's path, and on another too where PET-MAD found a lower one from other orders of the moving rows. The wall was held flat, so that all the rows of atoms in one plane reverse together, and PET-MAD proposed the band's steps. A wall that moves row by row meets lower barriers. The values in r²SCAN, PBEsol, LDA and HSE06 are single points on the main method's structures, stretched to each one's own lattice, which tend to agree better than separate relaxations would. Our DFT code's energies are on a shifted 2×2×1 k-mesh, at a cutoff of 540 eV (510 in HSE06). Its search for lower electronic states was on for each of those points, which were closed shells, without spin.", "numerical_checks": "For 55 cases in AlN, GaN and ZnO, a cell of 1.5 or 2 times the area, with longer columns, changed 54 bindings by 0.012 eV on average (7% of their mean size, and 0.15 eV at most, though some under 0.04 eV rose by half or more), and one by 0.22 eV, or 46% (GaN's N vacancy with a charge of +3, which took another form in the wider cell). But the barrier through the defect, less the clean wall's, fell in 46 of the 47 that have one, on average by about 100% of its mean size, and in nine enough to change its sign. For three defects in PbTiO₃, at 2.25 times the area, those two changes were 27% and 87%. For six at HfO₂'s Pbca wall, at twice the area, they were 7% and 104%, and for a charged vacancy the second changed sign. At another of HfO₂'s (010) walls three bindings fell by 8 to 38%, most for a charged vacancy that had held the wall partway through a step. So barriers, and such bindings, hold only for the cell that is named. Other walls of fluorites, and the niobates, hadn't been compared so. In 16 cases VASP's bindings on the same structures differed by 4% on average. Three times as many shaken copies changed none of 15 defects in AlN, HfO₂ and PbTiO₃ by over 1 meV, but shakes can miss a lower form altogether. Only fluorites can have had such starts, and the method says if they did. ", "series": ["The 180° wall on (10-10), the zigzag inversion boundary IDB*, in GaN, on its own relaxed lattice, with a defect at (0.333, 0.667, 0) and (−0.333, 0.333, −0.5) of the non-polar parent's cell, in a supercell of 216 sites, changing the defect"], "lab_check": "No measured barrier or binding energy was found, nor any directly measured wall energy, so those are unchecked. The main method met five of six marks on walls' structure and gap, which were set beforehand. At GaN's (10-10) wall one domain's Ga layers lie 7.5 pm along c from the other's N layers, against a measured 8 ± 1 (7% less), and the wall expands by 4.7 pm, against 0 ± 4, which is the miss (1.7% of the planes' spacing; Labat et al., doi:10.1021/acsnano.5b03857). That plane is lower than (11-20), as is seen. The gap there is unchanged within 0.4%, where luminescence suggests a fall of 0.55% (arXiv:1607.04036). That met its mark only barely, so small changes of a gap shouldn't be trusted. In GaN with 31% Sc, the steps between facing columns are 2% larger for the metals, and 15% smaller for N, than those imaged in a film that its authors modelled at that share (arXiv:2312.08645).", "doubts": ["Some of these results are doubtful; see the notes after them."], "frame": "The wall lies in the xy plane, with the domain A above it and B below, and a step moves it upwards, so that B grows. From the non-polar parent, A's cations are shifted against its anions towards +x, and B's towards −x, and at a 90° wall both towards +z as well. A row is a line of atoms along x.", "meanings": "The binding energy is how far the lowest of the wall's places lies below the defect deep in the domain that it prefers. It's about zero or negative for a defect that repels the wall. The highest climb is the largest rise from any place to a later one as the wall passes, where steps beyond those calculated are taken to have the clean barrier.", "binding_energy_eV": {"r²SCAN+rVV10": 0.106, "r²SCAN": 0.106, "PBEsol": 0.104, "LDA": 0.104, "HSE06": 0.105}, "energy_deep_in_B_less_that_deep_in_A_eV": {"r²SCAN+rVV10": 0.022, "r²SCAN": 0.022, "PBEsol": 0.023, "LDA": 0.021, "HSE06": 0.023}, "clean_wall's_barrier_eV": {"r²SCAN+rVV10": 3.439, "r²SCAN": 3.418, "PBEsol": 3.305, "LDA": 3.459, "HSE06": 3.425}, "highest_climb_to_pass_the_defect_upwards_and_downwards_eV": {"r²SCAN+rVV10": [3.582, 3.545], "r²SCAN": [3.56, 3.524], "PBEsol": [3.448, 3.409], "LDA": [3.6, 3.562], "HSE06": [3.569, 3.53]}, "agreement": "The methods agree on the sign of the defect's binding energy to the wall, and span 2% of the largest value. The methods agree on the sign of the highest climb to pass the defect, in the harder direction, less the clean wall's barrier, and span 1% of the largest value.", "as_the_wall_passes": {"states": ["defect deep in A", "wall 2.8 Å below the pair's middle", "top of band 1", "wall 0.0 Å above the pair's middle", "top of band 2", "wall 2.8 Å above the pair's middle", "top of band 3", "wall 5.5 Å above the pair's middle", "defect deep in B"], "energies_eV": {"r²SCAN+rVV10": [0.0, -0.106, 2.95, -0.035, 3.32, 0.148, 3.476, 0.047, 0.022], "r²SCAN": [0.0, -0.106, 2.935, -0.019, 3.311, 0.148, 3.454, 0.047, 0.022], "PBEsol": [0.0, -0.104, 2.807, -0.022, 3.207, 0.147, 3.344, 0.047, 0.023], "LDA": [0.0, -0.104, 2.942, -0.047, 3.333, 0.149, 3.497, 0.045, 0.021], "HSE06": [0.0, -0.105, 2.934, -0.025, 3.317, 0.154, 3.464, 0.048, 0.023]}}, "in_r²SCAN+rVV10": {"clean_wall_energy_mJ_per_m2": 343, "single_domain": {"lattice_Å": {"a": 3.177, "c": 5.174}, "change_of_polarisation_as_the_wall_passes_by_Berry_phases_µC_per_cm2": 268.4}, "deep_in_A": {"Mg in place of Ga": {"distances_to_the_nearest_counter_ions_Å": [2.02, 2.02, 2.03, 2.07, 3.27], "Bader_charge": 1.69}, "Hf in place of Ga": {"distances_to_the_nearest_counter_ions_Å": [2.01, 2.04, 2.04, 2.04, 3.09], "Bader_charge": 2.33}, "from_the_first_part_to_the_second_Å": [-2.67, 0.0, -1.87], "furthest_move_of_a_host_atom": "N, by 0.12 Å"}, "deep_in_B": {"Mg in place of Ga": {"distances_to_the_nearest_counter_ions_Å": [2.01, 2.01, 2.05, 2.07, 3.13], "Bader_charge": 1.7}, "Hf in place of Ga": {"distances_to_the_nearest_counter_ions_Å": [1.99, 2.04, 2.04, 2.05, 3.15], "Bader_charge": 2.33}, "from_the_first_part_to_the_second_Å": [-2.6, 0.0, -1.88], "furthest_move_of_a_host_atom": "N, by 0.12 Å"}, "at_the_lowest_of_the_wall's_places": {"Mg in place of Ga": {"distances_to_the_nearest_counter_ions_Å": [2.02, 2.02, 2.03, 2.07, 3.27], "Bader_charge": 1.69}, "Hf in place of Ga": {"distances_to_the_nearest_counter_ions_Å": [2.0, 2.02, 2.02, 2.05, 3.11], "Bader_charge": 2.34}, "from_the_first_part_to_the_second_Å": [-2.67, 0.0, -1.88], "furthest_move_of_a_host_atom": "N, by 0.12 Å"}}, "from_the_last_filled_level_to_the_first_empty_one_on_the_k-mesh_deep_in_A_deep_in_B_and_at_the_lowest_place_eV": {"r²SCAN+rVV10": [3.24, 3.24, 3.26], "HSE06": [4.07, 4.07, 4.09], "with_the_walls_and_no_defect": {"r²SCAN+rVV10": 3.28, "HSE06": 4.11}}, "structure_in_r²SCAN+rVV10": {"about": "The atoms within 3.9 Å of the first-named part of the defect at the lowest of the wall's places, in Å from it.", "atoms": ["Mg 0.000 0.000 0.000", "N -0.693 -1.654 0.930", "N -0.693 1.654 0.930", "N 2.029 0.000 -0.044", "N -0.664 0.000 -1.964", "Ga 2.558 -1.583 0.882", "Ga 2.558 1.583 0.882", "Ga -0.037 -1.599 2.724", "Ga -0.037 1.600 2.724", "Ga -0.028 -3.171 -0.002", "Ga -0.028 3.171 -0.002", "Ga 2.585 0.000 -1.866", "Ga -0.010 1.604 -2.772", "Ga -0.010 -1.604 -2.772", "Ga -2.599 1.627 0.946", "Ga -2.599 -1.627 0.946", "Hf -2.667 0.000 -1.884", "N -3.273 0.000 0.073", "N 1.919 -1.591 2.722", "N 1.919 1.591 2.722", "N -0.668 0.000 3.643", "N 1.923 -3.179 -0.037", "N 1.923 3.179 -0.037", "N -0.665 3.175 -1.868", "N -0.665 -3.175 -1.868", "N 1.968 -1.588 -2.780", "N 1.968 1.588 -2.780"]}, "notes_on_the_results": {"doubts": ["The lowest place is at an end of the range, so a deeper one may lie beyond it."]}, "run_times": ["r²SCAN+rVV10 relaxation of the unit cell in our DFT code, with starts or steps proposed by the learned potential PET-MAD, and its Berry phases (4 atoms): 25 s on 8 vCPUs (AMD EPYC).", "r²SCAN+rVV10 relaxations and elastic bands of a clean wall in our DFT code, with starts or steps proposed by the learned potential PET-MAD (36 atoms): 317 s on 8 vCPUs (AMD EPYC).", "r²SCAN+rVV10 single points in our DFT code, with a search for lower electronic states (36 atoms): 57 s on 8 vCPUs (AMD EPYC).", "r²SCAN+rVV10 relaxations and elastic bands of the clean wall in the defect's cell, in our DFT code, with starts or steps proposed by the learned potential PET-MAD (216 atoms): 1,372 s on 32 vCPUs (AMD EPYC).", "r²SCAN+rVV10 relaxations of the defect with the wall at one place, in our DFT code, with starts or steps proposed by the learned potential PET-MAD, 6 runs (216 atoms): 233 to 433 s each on 16 vCPUs (AMD EPYC 9755, Intel Xeon 6975P-C, Intel Xeon Platinum 8488C).", "r²SCAN+rVV10 relaxations in our DFT code, where the defect's forms at the wall's places differed, from each other's: 6 s on 16 vCPUs (AMD EPYC).", "r²SCAN+rVV10 elastic bands of one step of the wall, in our DFT code, with starts or steps proposed by the learned potential PET-MAD, 3 runs (216 atoms): 1,232 to 3,012 s each on 16 vCPUs (AMD EPYC, Intel Xeon).", "r²SCAN+rVV10 single points in our DFT code, with a search for lower electronic states, 2 runs (216 atoms): 288 to 1,276 s each on 16 vCPUs (AMD EPYC).", "r²SCAN relaxation of the unit cell in our DFT code, with starts or steps proposed by the learned potential PET-MAD, and its Berry phases (4 atoms): 25 s on 8 vCPUs (AMD EPYC).", "r²SCAN single points in our DFT code, with a search for lower electronic states, 2 runs (216 atoms): 179 to 2,360 s each on 16 vCPUs (AMD EPYC, Intel Xeon).", "PBEsol relaxation of the unit cell in our DFT code, with starts or steps proposed by the learned potential PET-MAD, and its Berry phases (4 atoms): 22 s on 8 vCPUs (AMD EPYC).", "PBEsol single points in our DFT code, with a search for lower electronic states, 2 runs (216 atoms): 154 to 488 s each on 16 vCPUs (AMD EPYC, Intel Xeon).", "LDA relaxation of the unit cell in our DFT code, with starts or steps proposed by the learned potential PET-MAD, and its Berry phases (4 atoms): 28 s on 8 vCPUs (AMD EPYC).", "LDA single points in our DFT code, with a search for lower electronic states, 2 runs (216 atoms): 149 to 521 s each on 16 vCPUs (AMD EPYC, Intel Xeon).", "HSE06 relaxation of the unit cell in our DFT code, with starts or steps proposed by the learned potential PET-MAD (4 atoms): 28 s on 8 vCPUs (AMD EPYC).", "HSE06 single points in our DFT code, with a search for lower electronic states (216 atoms): 109 s on one H200.", "HSE06 single points in our DFT code, with a search for lower electronic states (216 atoms): 13,685 s on 32 vCPUs (AMD EPYC 9755)."]}